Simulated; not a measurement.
{"material": "PbZrO₃/BaGeO₃ on NdScO₃(001)", "family": "junctions of perovskite oxides", "design": {"substrate": "NdScO3", "face": "001", "first": "PbZrO3", "second": "BaGeO3"}, "junction": "PbZrO₃/BaGeO₃ on NdScO₃(001)", "structure": "perovskite", "substrate": "NdScO₃", "face": "(001)", "method": {"program": "dft", "version": "0.2.0 for most permittivities and relaxations of superlattices", "settings": "PAW at 520 eV. Each layer is relaxed in r²SCAN as a strained bulk crystal. Its band edges are those of a dielectric-dependent hybrid, which is PBE0 with its share of exact exchange set once to the inverse of the layer's electronic permittivity in r²SCAN. r²SCAN adds the shifts from a finer k-mesh and from spin–orbit coupling. The potentials at the atoms of an r²SCAN superlattice line up the two layers, whose middles are held while the interfaces relax, and the barriers are the mean of its two interfaces'."}, "check_against_measurements": {"summary": "The barrier for holes was compared with five measured junctions (Schafranek et al., 2011; Treske et al., 2015; Baniecki et al., 2017; Kim et al., 2019; Hoffmann et al., 2026), which are too few for a verdict. Two of the five are photoemission values that their authors think 0.3 and 0.4 eV too small, and two more junctions were left out since laboratories disagree. Its mean error was 0.58 eV in a value, more than the measured values' mean size of 0.34 eV, and 0.43 eV in a change between two junctions, which beats predicting no change (0.73 eV) only through one of the five. Two barriers calculated as 1.1 eV were measured as 0.16 and 0.30 eV, and one calculated as −0.54 eV as 0.15 eV. HSE06, which hadn't been chosen beforehand, did better on the same five, with 0.37 eV in a value and 0.16 eV in a change. The barrier for electrons did worse than predicting no change, with a mean error of 1.2 eV on six junctions, whose values were derived from valence offsets and gaps, or from tunnelling fits that their authors call underestimates (Kim et al., 2017 and 2019; Cho et al., 2021). Alloys and the gaps are unchecked.", "properties": {"barrier for holes": {"bar": "missed, with too few cases, an error in a change of 0.43 eV, against a bar of 0.35 and 0.73 for predicting no change, and an error in a value of 0.58 eV, against a bar of 0.17", "least_change_taken_as_resolved": "0.75 eV"}}, "failed": {"barrier for electrons": "an error in a change of 0.83 eV, against a bar of 0.13 and 0.27 for predicting no change"}}, "warnings": "An alloy is one small ordered cell, the interfaces are undoped, and the atoms don't vibrate. Whether a layer could be grown, or would relax its strain, separate or take another structure, is untested. Each bulk layer keeps a centre of inversion, so a ferroelectric is calculated unpolarised. The superlattice's free planes can polarise. In five junctions with a titanate, barring their moves in the plane changed the r²SCAN line-up by up to 0.05 eV. Relaxed in the DFT code's r²SCAN, eleven alloys' lattice constants lay from 0.1% below to 0.8% above the interpolated ones, so an alloy's strains can be out by that much. Two B cations in equal amounts are in rock-salt order, whose gap may be far from a random alloy's. The layers share an AO plane at one interface and a BO₂ plane at the other, and the barriers are the mean of the two. Those planes leave no charge even where the cations' valences differ, so any electron gas is left out.", "definitions": "The barrier for electrons is the second layer's conduction edge less the first's, and that for holes is the first's valence edge less the second's. Of the four methods, the last is the result, and the only one that the check against measurements speaks of. The substrate only sets the lattice in the plane. Strain is positive under tension, against a lattice that in an alloy is interpolated linearly between calculated ones.", "barriers_from_the_first_layer_into_the_second_eV": {"r²SCAN": {"electrons": -2.653, "holes": 0.346}, "HSE06": {"electrons": -2.63, "holes": 0.767}, "dielectric-dependent hybrid": {"electrons": -2.604, "holes": 0.77}, "that hybrid with spin–orbit coupling": {"electrons": -2.25, "holes": 0.761}}, "calculated_alignment": "staggered (type II)", "layers": [{"material": "PbZrO₃", "is_an_ordered_model_of_an_alloy": false, "strains_along_the_cell_vectors_in_the_plane_percent": [-2.79, -2.79], "principal_strains_in_the_plane_percent": [-2.79, -2.79], "strain_along_the_growth_percent": 2.69, "mean_bonds_A": {"Zr–O": 2.093}, "mean_B_O_B_angles_degrees": {"in the plane": 153.1, "across the plane": 162.6}, "electronic_permittivity_r2scan": 5.96, "share_of_exact_exchange": 0.168, "orbitals_of_the_edges_r2scan": {"valence": {"O 2p": 0.752, "Pb 6s": 0.239}, "conduction": {"O 2s": 0.146, "O 2p": 0.084, "Zr 4s": 0.011, "Zr 5s": 0.01, "Zr 4d": 0.055, "Pb 6p": 0.692}}, "gap_eV": {"r²SCAN": 2.981, "HSE06": 3.535, "dielectric-dependent hybrid": 3.664, "that hybrid with spin–orbit coupling": 3.316}, "structure_before_relaxing_A": {"symbols": ["O", "O", "O", "O", "O", "O", "O", "O", "O", "O", "O", "O", "Zr", "Zr", "Zr", "Zr", "Pb", "Pb", "Pb", "Pb"], "cell": [[5.683, 0.0, 0.0], [0.0, 5.683, 0.0], [0.0, 0.0, 8.408463]], "positions": [[1.278675, 1.562825, -0.210224], [4.120175, 1.278675, 0.210224], [1.562825, 4.404325, -0.210224], [4.404325, 4.120175, 0.210224], [0.284133, 0.0, 2.102116], [2.557367, 2.8415, 2.102116], [1.278675, 1.562825, 4.414456], [4.120175, 1.278675, 3.994008], [1.562825, 4.404325, 4.414456], [4.404325, 4.120175, 3.994008], [-0.284133, 0.0, 6.306347], [3.125633, 2.8415, 6.306347], [0.0, 0.0, 0.0], [2.8415, 2.8415, 0.0], [0.0, 0.0, 4.204232], [2.8415, 2.8415, 4.204232], [2.8415, 0.0, 2.102116], [0.0, 2.8415, 2.102116], [2.8415, 0.0, 6.306347], [0.0, 2.8415, 6.306347]]}, "structure_after_relaxing_A": {"symbols": ["O", "O", "O", "O", "O", "O", "O", "O", "O", "O", "O", "O", "Zr", "Zr", "Zr", "Zr", "Pb", "Pb", "Pb", "Pb"], "cell": [[5.683, 0.0, 0.0], [0.0, 5.683, 0.0], [0.0, 0.0, 8.489654]], "positions": [[1.117204, 1.722636, 8.270007], [3.958704, 1.118864, 0.219647], [1.724296, 4.564136, 8.270007], [4.565796, 3.960364, 0.219647], [0.322311, 0.046266, 2.122413], [2.519189, 2.887766, 2.122413], [1.117204, 1.722636, 4.464473], [3.958704, 1.118864, 4.02518], [1.724296, 4.564136, 4.464473], [4.565796, 3.960364, 4.02518], [5.360689, -0.046266, 6.36724], [3.163811, 2.795234, 6.36724], [-0.0, 0.0, 0.0], [2.8415, 2.8415, 0.0], [0.0, 0.0, 4.244827], [2.8415, 2.8415, 4.244827], [2.81757, -0.102783, 2.122413], [0.02393, 2.738717, 2.122413], [2.86543, 0.102783, 6.36724], [-0.02393, 2.944283, 6.36724]]}}, {"material": "BaGeO₃", "is_an_ordered_model_of_an_alloy": false, "strains_along_the_cell_vectors_in_the_plane_percent": [2.56, 2.56], "principal_strains_in_the_plane_percent": [2.56, 2.56], "strain_along_the_growth_percent": -1.29, "mean_bonds_A": {"Ge–O": 1.984}, "mean_B_O_B_angles_degrees": {"in the plane": 180.0, "across the plane": 180.0}, "electronic_permittivity_r2scan": 5.2, "share_of_exact_exchange": 0.192, "orbitals_of_the_edges_r2scan": {"valence": {"O 2p": 0.999}, "conduction": {"O 2s": 0.182, "O 2p": 0.265, "Ge 4s": 0.522, "Ba 6s": 0.024}}, "gap_eV": {"r²SCAN": 0.674, "HSE06": 1.673, "dielectric-dependent hybrid": 1.831, "that hybrid with spin–orbit coupling": 1.828}, "structure_before_relaxing_A": {"symbols": ["O", "O", "O", "O", "O", "O", "O", "O", "O", "O", "O", "O", "Ge", "Ge", "Ge", "Ge", "Ba", "Ba", "Ba", "Ba"], "cell": [[5.683, 0.0, 0.0], [0.0, 5.683, 0.0], [0.0, 0.0, 7.717928]], "positions": [[1.278675, 1.562825, -0.192952], [4.120175, 1.278675, 0.192952], [1.562825, 4.404325, -0.192952], [4.404325, 4.120175, 0.192952], [0.284144, 0.0, 1.929482], [2.557356, 2.8415, 1.929482], [1.562825, 1.278675, 4.051916], [4.404325, 1.562825, 3.666012], [1.278675, 4.120175, 4.051916], [4.120175, 4.404325, 3.666012], [-0.284144, 0.0, 5.788446], [3.125644, 2.8415, 5.788446], [0.0, 0.0, 0.0], [2.8415, 2.8415, 0.0], [0.0, 0.0, 3.858964], [2.8415, 2.8415, 3.858964], [2.8415, 0.0, 1.929482], [0.0, 2.8415, 1.929482], [2.8415, 0.0, 5.788446], [0.0, 2.8415, 5.788446]]}, "structure_after_relaxing_A": {"symbols": ["O", "O", "O", "O", "O", "O", "O", "O", "O", "O", "O", "O", "Ge", "Ge", "Ge", "Ge", "Ba", "Ba", "Ba", "Ba"], "cell": [[5.683, 0.0, 0.0], [0.0, 5.683, 0.0], [0.0, -6.2e-05, 7.735026]], "positions": [[1.298761, 1.298717, 7.734999], [4.140261, 1.54272, 2.7e-05], [1.542739, 4.140217, 7.734999], [4.384239, 4.38422, 2.7e-05], [4e-05, -1.6e-05, 1.933756], [2.84146, 2.841484, 1.933756], [1.542739, 1.542689, 3.86754], [4.384239, 1.298748, 3.867486], [1.298761, 4.384189, 3.86754], [4.140261, 4.140248, 3.867486], [5.68296, -4.7e-05, 5.801269], [2.84154, 2.841453, 5.801269], [0.0, -0.0, 0.0], [2.8415, 2.8415, -0.0], [0.0, -3.1e-05, 3.867513], [2.8415, 2.841469, 3.867513], [2.841504, -1.6e-05, 1.933756], [-4e-06, 2.841484, 1.933756], [2.841496, -4.7e-05, 5.801269], [4e-06, 2.841453, 5.801269]]}}], "superlattice": {"thicknesses_A": {"BaGeO₃": 21.3, "PbZrO₃": 27.6}, "atoms_held": [1, 3, 6, 8, 11, 14, 17, 20, 23, 26, 29, 31, 34, 36, 39, 42, 45, 48, 51, 53, 56, 59, 63, 66, 70, 73, 76, 79, 82, 85, 89, 92, 95, 98, 102, 105, 108, 111, 115, 118], "structure_before_relaxing_A": {"symbols": ["O", "O", "O", "O", "O", "O", "O", "O", "O", "O", "O", "O", "O", "O", "O", "O", "O", "O", "O", "O", "O", "O", "O", "O", "O", "O", "O", "O", "O", "O", "O", "O", "O", "Ge", "Ge", "Ge", "Ge", "Ge", "Ge", "Ge", "Ge", "Ge", "Ge", "Ge", "Ba", "Ba", "Ba", "Ba", "Ba", "Ba", "Ba", "Ba", "Ba", "Ba", "Ba", "O", "O", "O", "O", "O", "O", "O", "O", "O", "O", "O", "O", "O", "O", "O", "O", "O", "O", "O", "O", "O", "O", "O", "O", "O", "O", "O", "O", "O", "O", "O", "O", "O", "O", "O", "O", "O", "O", "O", "Zr", "Zr", "Zr", "Zr", "Zr", "Zr", "Zr", "Zr", "Zr", "Zr", "Zr", "Zr", "Zr", "Pb", "Pb", "Pb", "Pb", "Pb", "Pb", "Pb", "Pb", "Pb", "Pb", "Pb", "Pb", "Pb"], "cell": [[5.683, 0.0, 0.0], [0.0, 5.683, 0.0], [0.0, -0.00017, 48.862697]], "positions": [[1.298761, 1.298609, 48.86267], [1.298761, 1.298717, 7.734999], [1.298761, 1.298655, 15.470025], [4.140261, 1.542658, 7.735053], [4.140261, 1.542596, 15.470079], [1.542739, 4.140109, 48.86267], [1.542739, 4.140217, 7.734999], [1.542739, 4.140155, 15.470025], [4.384239, 4.384158, 7.735053], [4.384239, 4.384096, 15.470079], [4e-05, 5.682984, 1.933756], [4e-05, 5.682922, 9.668782], [4e-05, 5.68286, 17.403808], [2.84146, 2.841484, 1.933756], [2.84146, 2.841422, 9.668782], [2.84146, 2.84136, 17.403808], [1.542739, 1.542689, 3.86754], [1.542739, 1.542627, 11.602566], [1.542739, 1.542565, 19.337592], [4.384239, 1.298748, 3.867486], [4.384239, 1.298686, 11.602512], [4.384239, 1.298624, 19.337538], [1.298761, 4.384189, 3.86754], [1.298761, 4.384127, 11.602566], [1.298761, 4.384065, 19.337592], [4.140261, 4.140248, 3.867486], [4.140261, 4.140186, 11.602512], [4.140261, 4.140124, 19.337538], [5.68296, 5.682953, 5.801269], [5.68296, 5.682891, 13.536295], [2.84154, 2.841453, 5.801269], [2.84154, 2.841391, 13.536295], [2.84154, 2.841329, 21.271321], [0.0, 0.0, 0.0], [0.0, 5.682938, 7.735026], [0.0, 5.682876, 15.470052], [2.8415, 2.841438, 7.735026], [2.8415, 2.841376, 15.470052], [0.0, 5.682969, 3.867513], [0.0, 5.682907, 11.602539], [0.0, 5.682845, 19.337565], [2.8415, 2.841469, 3.867513], [2.8415, 2.841407, 11.602539], [2.8415, 2.841345, 19.337565], [2.841504, 5.682984, 1.933756], [2.841504, 5.682922, 9.668782], [2.841504, 5.68286, 17.403808], [5.682996, 2.841484, 1.933756], [5.682996, 2.841422, 9.668782], [5.682996, 2.84136, 17.403808], [2.841496, 5.682953, 5.801269], [2.841496, 5.682891, 13.536295], [4e-06, 2.841453, 5.801269], [4e-06, 2.841391, 13.536295], [4e-06, 2.841329, 21.271321], [1.117204, 1.722466, 23.174088], [1.117204, 1.722465, 31.663742], [1.117204, 1.722466, 40.153396], [3.958704, 1.118694, 23.613382], [3.958704, 1.118694, 32.103036], [3.958704, 1.118694, 40.59269], [3.958704, 1.118864, 0.219647], [1.724296, 4.563965, 23.174088], [1.724296, 4.563965, 31.663742], [1.724296, 4.563965, 40.153396], [4.565796, 3.960194, 23.613382], [4.565796, 3.960194, 32.103036], [4.565796, 3.960193, 40.59269], [4.565796, 3.960364, 0.219647], [0.322311, 0.046096, 25.516148], [0.322311, 0.046096, 34.005802], [0.322311, 0.046096, 42.495456], [2.519189, 2.887595, 25.516148], [2.519189, 2.887595, 34.005802], [2.519189, 2.887595, 42.495456], [1.117204, 1.722466, 27.858208], [1.117204, 1.722466, 36.347862], [1.117204, 1.722465, 44.837516], [3.958704, 1.118694, 27.418915], [3.958704, 1.118694, 35.908569], [3.958704, 1.118693, 44.398223], [1.724296, 4.563965, 27.858208], [1.724296, 4.563965, 36.347862], [1.724296, 4.563965, 44.837516], [4.565796, 3.960193, 27.418915], [4.565796, 3.960194, 35.908569], [4.565796, 3.960193, 44.398223], [5.360689, 5.636563, 21.271321], [5.360689, 5.636564, 29.760975], [5.360689, 5.636564, 38.250629], [5.360689, 5.636564, 46.740283], [3.163811, 2.795064, 29.760975], [3.163811, 2.795064, 38.250629], [3.163811, 2.795064, 46.740283], [0.0, 5.682829, 23.393735], [0.0, 5.68283, 31.883389], [0.0, 5.68283, 40.373043], [2.8415, 2.84133, 23.393735], [2.8415, 2.84133, 31.883389], [2.8415, 2.841329, 40.373043], [2.8415, 2.8415, 0.0], [0.0, 5.68283, 27.638562], [0.0, 5.68283, 36.128216], [0.0, 5.68283, 44.61787], [2.8415, 2.841329, 27.638562], [2.8415, 2.84133, 36.128216], [2.8415, 2.84133, 44.61787], [2.81757, 5.580046, 25.516148], [2.81757, 5.580047, 34.005802], [2.81757, 5.580047, 42.495456], [0.02393, 2.738546, 25.516148], [0.02393, 2.738546, 34.005802], [0.02393, 2.738546, 42.495456], [2.86543, 0.102613, 21.271321], [2.86543, 0.102613, 29.760975], [2.86543, 0.102613, 38.250629], [2.86543, 0.102613, 46.740283], [5.65907, 2.944112, 29.760975], [5.65907, 2.944112, 38.250629], [5.65907, 2.944112, 46.740283]]}, "structure_after_relaxing_A": {"symbols": ["O", "O", "O", "O", "O", "O", "O", "O", "O", "O", "O", "O", "O", "O", "O", "O", "O", "O", "O", "O", "O", "O", "O", "O", "O", "O", "O", "O", "O", "O", "O", "O", "O", "Ge", "Ge", "Ge", "Ge", "Ge", "Ge", "Ge", "Ge", "Ge", "Ge", "Ge", "Ba", "Ba", "Ba", "Ba", "Ba", "Ba", "Ba", "Ba", "Ba", "Ba", "Ba", "O", "O", "O", "O", "O", "O", "O", "O", "O", "O", "O", "O", "O", "O", "O", "O", "O", "O", "O", "O", "O", "O", "O", "O", "O", "O", "O", "O", "O", "O", "O", "O", "O", "O", "O", "O", "O", "O", "O", "Zr", "Zr", "Zr", "Zr", "Zr", "Zr", "Zr", "Zr", "Zr", "Zr", "Zr", "Zr", "Zr", "Pb", "Pb", "Pb", "Pb", "Pb", "Pb", "Pb", "Pb", "Pb", "Pb", "Pb", "Pb", "Pb"], "cell": [[5.683, 0.0, 0.0], [0.0, 5.683, 0.0], [0.0, -0.00017, 48.862697]], "positions": [[1.343051, 1.357449, 48.683635], [1.298761, 1.298717, 7.734999], [1.236667, 1.223427, 15.5012], [4.140261, 1.542658, 7.735053], [4.151071, 1.493448, 15.461818], [1.354186, 4.343673, 48.675606], [1.542739, 4.140217, 7.734999], [1.605406, 4.064396, 15.498324], [4.384239, 4.384158, 7.735053], [4.377641, 4.332986, 15.456461], [0.099175, 5.664159, 1.926741], [4e-05, 5.682922, 9.668782], [-0.118674, 5.678259, 17.419226], [2.753842, 2.825313, 1.99665], [2.84146, 2.841422, 9.668782], [2.966457, 2.851895, 17.418296], [1.510734, 1.478442, 3.880421], [1.542739, 1.542627, 11.602566], [1.61813, 1.623876, 19.356187], [4.422466, 1.248033, 3.843128], [4.384239, 1.298686, 11.602512], [4.402915, 1.418047, 19.324186], [1.330919, 4.323972, 3.877914], [1.298761, 4.384127, 11.602566], [1.241186, 4.509247, 19.391287], [4.108166, 4.091456, 3.856994], [4.140261, 4.140186, 11.602512], [4.133101, 4.253373, 19.341813], [5.715235, 5.663264, 5.803645], [5.68296, 5.682891, 13.536295], [2.807184, 2.8177, 5.801684], [2.84154, 2.841391, 13.536295], [2.959655, 2.924199, 21.224119], [-0.003088, -0.006677, -0.139676], [0.0, 5.682938, 7.735026], [-0.155847, 5.804906, 15.482267], [2.8415, 2.841438, 7.735026], [3.000767, 2.965546, 15.48124], [0.130933, 5.792883, 3.843375], [0.0, 5.682907, 11.602539], [-0.219783, 5.569849, 19.36163], [2.715951, 2.9522, 3.88627], [2.8415, 2.841407, 11.602539], [3.044413, 2.694515, 19.357286], [2.906983, 5.695223, 1.94288], [2.841504, 5.682922, 9.668782], [2.709717, 5.689017, 17.40911], [5.633198, 2.861443, 1.941608], [5.682996, 2.841422, 9.668782], [5.82357, 2.849748, 17.41134], [2.889597, 5.695961, 5.803305], [2.841496, 5.682891, 13.536295], [-0.047291, 2.852877, 5.803105], [4e-06, 2.841391, 13.536295], [0.073105, 2.832886, 21.267794], [1.15769, 1.65901, 23.373879], [1.117204, 1.722465, 31.663742], [1.112544, 1.723985, 40.172821], [3.993715, 1.147048, 23.565193], [3.958704, 1.118694, 32.103036], [3.958993, 1.118719, 40.583611], [4.34245, 1.373728, -0.051308], [1.676552, 4.509687, 23.176429], [1.724296, 4.563965, 31.663742], [1.72895, 4.570169, 40.178508], [4.5577, 3.94406, 23.563663], [4.565796, 3.960194, 32.103036], [4.565425, 3.957986, 40.578047], [4.320485, 4.353088, -0.059177], [0.264019, -0.123693, 25.519057], [0.322311, 0.046096, 34.005802], [0.297978, 0.057224, 42.518505], [2.577395, 2.987149, 25.516429], [2.519189, 2.887595, 34.005802], [2.535783, 2.896791, 42.489544], [1.11836, 1.713127, 27.81193], [1.117204, 1.722466, 36.347862], [1.071841, 1.757196, 44.764863], [3.942682, 1.105552, 27.419238], [3.958704, 1.118694, 35.908569], [3.95516, 1.094791, 44.501008], [1.729192, 4.570656, 27.847648], [1.724296, 4.563965, 36.347862], [1.777499, 4.603396, 44.770228], [4.584012, 3.931296, 27.488764], [4.565796, 3.960194, 35.908569], [4.578219, 3.939202, 44.480687], [5.571162, 5.721537, 21.23902], [5.369858, 5.628672, 29.760804], [5.360689, 5.636564, 38.250629], [5.560881, 5.73717, 46.796954], [3.152513, 2.796836, 29.762488], [3.163811, 2.795064, 38.250629], [2.989605, 2.873202, 46.697404], [-0.03574, 5.668794, 23.406118], [0.0, 5.68283, 31.883389], [-0.008654, 5.676887, 40.378359], [2.841883, 2.813643, 23.404035], [2.8415, 2.84133, 31.883389], [2.847523, 2.83702, 40.361204], [2.829352, 2.834687, -0.114403], [-0.02113, 5.688209, 27.639378], [0.0, 5.68283, 36.128216], [0.011518, 5.639981, 44.656806], [2.840642, 2.841644, 27.644015], [2.8415, 2.84133, 36.128216], [2.83367, 2.805167, 44.592381], [2.74825, 5.566957, 25.50181], [2.81757, 5.580047, 34.005802], [2.792145, 5.54574, 42.510072], [0.015037, 2.837315, 25.507316], [0.02393, 2.738546, 34.005802], [0.039449, 2.692271, 42.510435], [2.603311, -0.129143, 21.15765], [2.851823, 0.093122, 29.756391], [2.86543, 0.102613, 38.250629], [2.855644, -0.084478, 46.779964], [5.646231, 2.954564, 29.747694], [5.65907, 2.944112, 38.250629], [5.652765, 2.710646, 46.782764]]}}, "run_times": ["r²SCAN relaxation of a strained layer in the DFT code, 4 runs (20 atoms): 21 to 92 s each on 16 vCPUs (AMD EPYC).", "r²SCAN bands and permittivity of a strained layer in the DFT code (20 atoms): 138 s on 16 vCPUs (Intel Xeon).", "r²SCAN, HSE06, dielectric-dependent hybrid and spin–orbit levels of a strained layer in the DFT code, 2 runs (20 atoms): 160 to 184 s each on 16 vCPUs (AMD EPYC, Intel Xeon).", "r²SCAN bands and permittivity of a strained layer in the DFT code (20 atoms): 491 s on 16 vCPUs (AMD EPYC).", "r²SCAN relaxation of the superlattice (120 atoms): 418 s on 16 vCPUs (AMD EPYC)."]}